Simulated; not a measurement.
{"about": "The threshold displacement energy is the least kinetic energy that one atom of a crystal has to be given for a defect to be left behind. It decides which ions and electrons damage the crystal in plasma etching, ion implantation and electron microscopy, and it depends strongly on the direction of the kick.", "case": "C, bonded to 4 Si, in SiC (4H structure), kicked in one direction (random direction 6, along [0.74 −1 0.26 0], 24° from pointing at a bonded neighbour)", "series": ["Displacing C, bonded to 4 Si, in SiC (4H structure), as the kick's direction (indexed in hexagonal axes) changes", "Displacing an atom X, bonded to 4 A, in crystals AX of the 4H structure, with the kick's direction fixed (random direction 6, along [0.74 −1 0.26 0], 24° from pointing at a bonded neighbour), as the crystal changes"], "method": "Born–Oppenheimer molecular dynamics in r²SCAN, in VASP (plane waves to 400 eV, the PAW files Si_GW, C_GW_new, the Γ point alone, no spin, and Gaussian smearing of 0.1 eV), in a cell of 192 atoms at the lattice constants of r²SCAN. One atom of the relaxed crystal is given the kick, and our own velocity Verlet integrator moves the atoms on VASP's forces. Friction on the half of the atoms that lie farthest from the kick stands in for the rest of the crystal. A trajectory ends once every atom is back on a site of its own element, though not necessarily its first one, or once the damage has stopped changing. What is left is then relaxed, and counts as damage if an atom is still out of place and the cell lies over 0.5 eV above the perfect one. The kick is raised in strides of 20%, or more while no atom gets far, and the first stride that leaves damage is halved. Where an atom first went over 1.8 bonds and came back, at under two thirds of the threshold, the kicks 9.5% on either side are tried too. This direction's search began at 39.1 eV, as an earlier one had found no lasting damage under that. The kick of 56.3 eV was added to it, since a repeat had left a vacancy there. In this direction the damage was watched three times as long as in others, since that of one kick had healed, or seemed to change, after the usual time. Of this element's two sites, the struck one is that with an atom of the other element 3.15 Å away along c.", "limits": "The nuclei are classical and start at rest, with no thermal or zero-point motion, which would blur the threshold. The electrons stay in their lowest state without spin, so excited states and doping play no part. The cell as a whole is neutral, though a vacancy and an interstitial in it can take opposite charges. Damage counts as lasting if it's still there at the end, however small the barrier to its healing, so much of it may not survive at room temperature. A stronger kick doesn't always leave more damage, and a narrow window of damage can be missed between the kicks that were tried, or below them.", "tests_of_the_method": "The cell's size, the friction and the rules for ending a trajectory were tested without DFT, on 180 thresholds in eight classical models of Si, diamond, SiC, GaN, CdTe, quartz and MgO, against longer runs in cells of about 4,000 atoms with no friction, and with the damage relaxed in both. Of the thresholds for any damage, 60% were the same and 86% within 20%, but 8% differed by over a factor of 1.5, and those for a vacancy and an interstitial did about as well. In the same models a search in steps of 9.5% found a lower window of damage in a tenth of the cases, a median 30% lower. The PAW files' errors at short range are from two free atoms' energy in r²SCAN, in VASP at 400 eV, less that with all electrons, in PySCF. Of 24 relaxed vacancy–interstitial pairs that were drawn at random (in Al2O3, AlN, GaAs, Ge, MgO, Si3N4, SiC, SiGe, SiO2), and run for 0.5 ps at about 250 K, 24 lasted. ", "lab_check": "In tetrahedral semiconductors this method passed its check against measurements. It sets r²SCAN's least threshold for a vacancy and an interstitial, over 10 to 16 directions, against one study's least threshold for each atom, as measured by irradiation with electrons: Si in Si, 10.4 against 12.9 eV (−19%, Loferski and Rappaport, Phys. Rev. 111, 432 (1958)); Ge in Ge, 9.52 against 14.5 eV (−34%, Loferski and Rappaport, Phys. Rev. 111, 432 (1958)); C in diamond, 31.1 against 35 eV (−11%, Phys. Rev. B 14, 3690 (1976)); C in SiC (3C), 18 against 21 eV (−14%, Limoge, C. R. Physique 9, 370 (2008)); As in GaAs, 10.4 against 10 eV (+4%, Barry et al., IEEE Trans. Nucl. Sci. 37, 1726 (1990)); P in InP, 10.4 against 8 eV (+30%, Massarani and Bourgoin, Phys. Rev. B 34, 2470 (1986)); Ga in GaN, 23.7 against 19 eV (+25%, IEEE Trans. Nucl. Sci. (2002)). The median error is 19%, against a pass mark of 25%. Of the 13 pairs whose measured values differ by a factor of 1.5 or more, 11 are in the right order, against a mark of 80%, and the error in their log ratios is 32% of those ratios' size, against a mark of 50%. Our rule for an empty site was changed after InP's first results had been seen. That is 7 of the 14 atoms that were planned, and the rest were left out for their cost and their little use in chips. Indium in InP wasn't among them, as its two measurements disagree (3 to 4 eV, and 6.7), but our 10.4 eV is at least 55% over both, and with 6.7 the pairs' order would just miss its mark. Our damage may be among any element and has to last only a picosecond or less, whereas a measurement is put down to one element, and sees only defects that last far longer.", "crystal_in_r²SCAN": {"name": "SiC (4H structure)", "axes_in_which_directions_are_indexed_Å": {"a": [3.077, 0.0, 0.0], "b": [-1.539, 2.665, 0.0], "c": [0.0, 0.0, 10.075]}, "volume_per_atom_Å³": 10.33, "masses_Da": {"Si": 28.08, "C": 12.01}, "shortest_distance_between_the_supercell's_images_Å": 13.7, "the_struck_atom's_bonds_Å": {"Si": [1.88, 1.89, 1.89, 1.89]}, "the_struck_atom's_Bader_charge": -2.74, "mean_Bader_charges": {"Si": 2.74, "C": -2.74}}, "direction": {"name": "random direction 6, along [0.74 −1 0.26 0], 24° from pointing at a bonded neighbour", "unit_vector": [0.712, -0.702, -0.002], "atoms_near_its_line": [{"element": "Si", "ahead_Å": 1.72, "aside_Å": 0.78}, {"element": "C", "ahead_Å": 2.97, "aside_Å": 0.82}, {"element": "Si", "ahead_Å": 4.68, "aside_Å": 0.74}]}, "threshold_displacement_energy_in_r²SCAN": {"for_any_lasting_damage": {"eV": 44.8, "between_eV": [42.8, 46.9]}, "for_a_vacancy_and_an_interstitial": {"eV": 53.8, "between_eV": [51.4, 56.3]}, "about": "Each is the middle of the two kicks that it lies between. The second needs an empty site: one that is left over when as many sites as possible are each given an atom of their own, within 0.8 of their shortest bond, or 0.65 for an atom of another element that has a nearer site. The second is usually sought up to three times the first, or 153 eV. The first also counts switched bonds and swapped atoms, if they cost over 0.5 eV. Either counts damage among any of the crystal's elements, and not only the struck one."}, "kicks_tried_in_r²SCAN": [{"kick_eV": 39.1, "outcome": "no damage: the crystal healed", "farthest_move_of_the_struck_atom_Å": 3.45, "most_kinetic_energy_of_another_atom_eV": 10.9, "fs": 239, "steps": 137, "drift_in_energy_as_percent_of_the_kick": -0.6}, {"kick_eV": 42.8, "outcome": "no damage: the crystal healed", "farthest_move_of_the_struck_atom_Å": 3.5, "most_kinetic_energy_of_another_atom_eV": 11.7, "fs": 235, "steps": 145, "drift_in_energy_as_percent_of_the_kick": -0.2}, {"kick_eV": 46.9, "outcome": "damage with no empty site (atoms between sites or sharing one: 1 C and 1 Si)", "farthest_move_of_the_struck_atom_Å": 4.14, "most_kinetic_energy_of_another_atom_eV": 12.5, "stored_energy_eV": 7.87, "fs": 878, "steps": 361, "drift_in_energy_as_percent_of_the_kick": -1.4}, {"kick_eV": 51.4, "outcome": "no damage: the crystal healed", "farthest_move_of_the_struck_atom_Å": 3.52, "most_kinetic_energy_of_another_atom_eV": 13.3, "fs": 338, "steps": 191, "drift_in_energy_as_percent_of_the_kick": -0.7}, {"kick_eV": 56.3, "outcome": "damage (empty sites: 1 C; atoms between sites or sharing one: 2 C)", "farthest_move_of_the_struck_atom_Å": 3.62, "most_kinetic_energy_of_another_atom_eV": 14.2, "stored_energy_eV": 10.32, "fs": 742, "steps": 307, "drift_in_energy_as_percent_of_the_kick": -1.5}], "course_of_the_weakest_damaging_kick_in_r²SCAN": {"kick_eV": 46.9, "columns": ["fs", "the struck atom's distance from its site, Å", "its kinetic energy, eV", "the cell's potential energy, eV"], "rows": [[2.46, 0.66, 37.86, 8.85], [3.31, 0.85, 29.52, 16.59], [4.68, 1.11, 19.98, 22.03], [7.52, 1.52, 24.18, 9.95], [10.96, 2.06, 19.82, 15.31], [16.25, 2.65, 7.63, 22.38], [23.98, 2.95, 3.69, 28.51], [36.98, 3.16, 2.28, 33.5], [53.92, 3.46, 3.38, 36.11], [81.92, 4.11, 0.8, 31.85], [120.95, 3.25, 1.13, 27.08], [180.01, 1.72, 1.39, 24.67], [271.57, 2.1, 0.94, 21.92], [404.71, 1.94, 0.86, 16.05], [609.62, 1.96, 0.2, 12.96]], "highest_potential_energy": {"eV": 37.42, "as_percent_of_the_kick": 80, "fs": 65.1, "the_struck_atom's_distance_from_its_site_Å": 3.89}, "most_kinetic_energy_of_another_atom": {"element": "Si", "eV": 12.47, "fs": 7.5}, "closest_approaches_Å": {"C–C": 1.17, "C–Si": 1.14, "Si–Si": 1.96}, "error_of_the_PAW_files_for_two_free_atoms_that_close_as_percent_of_the_kick": {"C–C": 0.1, "C–Si": 0.3}}, "what_it_leaves_in_r²SCAN": {"kick_eV": 46.9, "the_struck_atom_ends": "between sites, 2.0 Å from its start", "empty_sites": [], "atoms_out_of_place": 2, "those_atoms": [{"atom": "the struck C (number 4)", "moved_Å": 1.95, "nearest_site": "Si", "from_that_site_Å": 0.88, "neighbours_Å": [["C", 1.59], ["C", 1.59], ["Si", 1.75]]}, {"atom": "another Si (number 176)", "moved_Å": 1.18, "nearest_site": "C", "from_that_site_Å": 1.12, "neighbours_Å": [["C", 1.75], ["C", 1.93], ["Si", 2.28], ["Si", 2.28]]}], "atoms_that_took_a_like_atom's_site": 0, "stored_energy_eV": 7.87, "stored_as_percent_of_the_kick": 17}, "what_the_weakest_kick_that_empties_a_site_leaves_in_r²SCAN": {"kick_eV": 56.3, "the_struck_atom_ends": "sharing a site of C with an atom of C, 2.6 Å from its start", "empty_sites": [{"element": "C", "from_the_struck_atom's_site_Å": 0.0}], "atoms_out_of_place": 2, "those_atoms": [{"atom": "the struck C (number 4)", "moved_Å": 2.58, "nearest_site": "C", "from_that_site_Å": 0.64, "from_the_nearest_empty_site_or_its_periodic_image_Å": 2.58, "shares_that_site_with_number": 116, "neighbours_Å": [["C", 1.49], ["Si", 1.81], ["Si", 1.82], ["Si", 1.83]]}, {"atom": "another C (number 116)", "moved_Å": 0.95, "nearest_site": "C", "from_that_site_Å": 0.95, "from_the_nearest_empty_site_or_its_periodic_image_Å": 3.52, "shares_that_site_with_number": 4, "neighbours_Å": [["C", 1.49], ["Si", 1.71], ["Si", 1.8], ["Si", 2.03], ["Si", 2.22]]}], "atoms_that_took_a_like_atom's_site": 0, "stored_energy_eV": 10.32, "stored_as_percent_of_the_kick": 18}, "energies_by_method": {"about": "Single points in VASP, without spin, on the r²SCAN structures from the kick of 46.9 eV, each less the perfect cell's energy in the same method. They show how far the methods agree on the energies behind the threshold, and aren't thresholds themselves.", "potential_energy_of_its_highest_frame": {"r²SCAN": {"eV": 37.42}, "PBEsol": {"eV": 34.36, "percent_over_r²SCAN": -8.2}, "RPBE": {"eV": 35.09, "percent_over_r²SCAN": -6.2}, "HSE06": {"eV": 37.78, "percent_over_r²SCAN": 0.9}, "with_other_settings": {"r²SCAN on four k-points": {"eV": 37.52, "percent_over_r²SCAN": 0.3}}, "the_methods_agree_on_its_sign": true}, "energy_stored_in_the_relaxed_damage": {"r²SCAN": {"eV": 7.87}, "PBEsol": {"eV": 6.97, "percent_over_r²SCAN": -11.4}, "RPBE": {"eV": 7.2, "percent_over_r²SCAN": -8.5}, "HSE06": {"eV": 7.71, "percent_over_r²SCAN": -2.0}, "with_other_settings": {"r²SCAN on four k-points": {"eV": 7.88, "percent_over_r²SCAN": 0.1}}, "the_methods_agree_on_its_sign": true}, "spin": "In r²SCAN, a start from parallel moments on the atoms around the damage finds no lower state with spin."}, "projectiles_from_r²SCAN's_threshold_for_any_damage": {"about": "The least energy with which each could hand a free atom of this element 44.8 eV, in one head-on collision. These aren't a real ion's thresholds: it loses energy on its way in and pushes on several atoms at once, but in a compound can hand on more by way of another element's atom.", "ions_eV": {"H": 157.0, "He": 59.7, "B": 44.9, "F": 47.2, "Ar": 63.0, "As": 94.1, "Xe": 146.0}, "electron_keV": 204.0}, "doubts": ["Some of these results are doubtful; see the notes after them."], "structures": {"about": "Lengths are in Å, positions are Cartesian, and atoms are counted from 0.", "primitive_cell": {"symbols": ["Si", "Si", "Si", "Si", "C", "C", "C", "C"], "cell": [[3.0771, 0.0, 0.0], [-1.5386, 2.6649, 0.0], [0.0, 0.0, 10.075]], "positions": [[1.5386, 2.6649, 10.0748], [0.0, 0.0, 5.0373], [0.0, 1.7766, 2.519], [1.5386, 0.8883, 7.5565], [0.0, 0.0, 1.8881], [0.0, 0.0, 6.9256], [0.0, 1.7766, 4.4136], [1.5386, 0.8883, 9.4511]]}, "struck_atom_of_the_primitive_cell": 4, "supercell_in_primitive_vectors": [[-3, 0, 1], [3, 0, 1], [5, 4, 0]], "struck_atom_of_the_supercell": {"number": 4, "starts_at": [-6.155, 0.0, 11.963]}, "supercell_after_the_kick_of_46.9_eV": {"symbols": ["Si", "Si", "Si", "Si", "C", "C", "C", "C", "Si", "Si", "Si", "Si", "C", "C", "C", "C", "Si", "Si", "Si", "Si", "C", "C", "C", "C", "Si", "Si", "Si", "Si", "C", "C", "C", "C", "Si", "Si", "Si", "Si", "C", "C", "C", "C", "Si", "Si", "Si", "Si", "C", "C", "C", "C", "Si", "Si", "Si", "Si", "C", "C", "C", "C", "Si", "Si", "Si", "Si", "C", "C", "C", "C", "Si", "Si", "Si", "Si", "C", "C", "C", "C", "Si", "Si", "Si", "Si", "C", "C", "C", "C", "Si", "Si", "Si", "Si", "C", "C", "C", "C", "Si", "Si", "Si", "Si", "C", "C", "C", "C", "Si", "Si", "Si", "Si", "C", "C", "C", "C", "Si", "Si", "Si", "Si", "C", "C", "C", "C", "Si", "Si", "Si", "Si", "C", "C", "C", "C", "Si", "Si", "Si", "Si", "C", "C", "C", "C", "Si", "Si", "Si", "Si", "C", "C", "C", "C", "Si", "Si", "Si", "Si", "C", "C", "C", "C", "Si", "Si", "Si", "Si", "C", "C", "C", "C", "Si", "Si", "Si", "Si", "C", "C", "C", "C", "Si", "Si", "Si", "Si", "C", "C", "C", "C", "Si", "Si", "Si", "Si", "C", "C", "C", "C", "Si", "Si", "Si", "Si", "C", "C", "C", "C", "Si", "Si", "Si", "Si", "C", "C", "C", "C"], "cell": [[-9.2314, 0.0, 10.075], [9.2314, 0.0, 10.075], [9.2314, 10.6595, 0.0]], "positions": [[-4.62, 2.66, 20.15], [-6.14, 0.0, 15.03], [-6.13, 1.95, 12.56], [-4.62, 0.88, 17.61], [-6.91, -0.43, 10.22], [-6.15, 0.0, 16.95], [-6.14, 1.79, 14.45], [-4.63, 0.89, 19.51], [-1.55, 2.66, 20.15], [-3.06, 0.0, 15.1], [-3.03, 1.8, 12.61], [-1.56, 0.89, 17.62], [-2.93, 0.02, 11.98], [-3.08, -0.01, 16.98], [-3.06, 1.78, 14.49], [-1.6, 0.89, 19.51], [-3.09, 5.35, 20.15], [-4.6, 2.68, 15.1], [-4.59, 4.51, 12.62], [-3.08, 3.56, 17.63], [-4.53, 2.78, 11.99], [-4.61, 2.67, 16.99], [-4.61, 4.46, 14.5], [-3.08, 3.57, 19.52], [1.55, 2.66, 10.07], [0.02, 0.0, 4.98], [-0.01, 1.78, 2.51], [1.55, 0.88, 7.53], [-0.09, 0.02, 1.86], [0.02, -0.01, 6.89], [0.0, 1.78, 4.4], [1.56, 0.89, 9.43], [1.56, 2.59, 20.17], [0.01, 0.0, 15.12], [0.02, 1.78, 12.6], [1.53, 0.84, 17.67], [0.05, 0.0, 11.96], [-0.01, -0.01, 17.01], [0.01, 1.78, 14.5], [1.5, 0.72, 19.58], [0.0, 5.31, 20.15], [-1.53, 2.67, 15.12], [-1.54, 4.45, 12.6], [0.0, 3.54, 17.64], [-1.51, 2.68, 11.96], [-1.54, 2.67, 17.0], [-1.54, 4.45, 14.49], [0.02, 3.51, 19.53], [-1.54, 7.99, 20.15], [-3.08, 5.34, 15.13], [-3.08, 7.13, 12.61], [-1.54, 6.22, 17.64], [-3.06, 5.37, 11.97], [-3.08, 5.34, 17.01], [-3.09, 7.12, 14.51], [-1.54, 6.21, 19.53], [4.69, 2.74, 20.18], [3.08, 0.0, 15.15], [3.08, 1.78, 12.6], [4.6, 0.88, 17.75], [3.09, 0.0, 11.96], [3.08, 0.0, 17.05], [3.08, 1.77, 14.51], [4.75, 0.96, 19.68], [3.07, 5.33, 20.16], [1.54, 2.65, 15.14], [1.54, 4.44, 12.6], [3.08, 3.54, 17.66], [1.55, 2.66, 11.96], [1.54, 2.64, 17.04], [1.54, 4.43, 14.5], [3.09, 3.53, 19.55], [1.54, 7.99, 20.15], [0.0, 5.33, 15.12], [-0.02, 7.08, 12.6], [1.54, 6.22, 17.62], [-0.01, 5.32, 11.96], [0.0, 5.33, 17.01], [-0.01, 7.11, 14.49], [1.54, 6.21, 19.52], [0.04, 10.66, 20.15], [-1.54, 8.0, 15.12], [-1.58, 9.77, 12.6], [0.0, 8.89, 17.62], [-1.55, 8.0, 11.97], [-1.55, 8.0, 17.01], [-1.54, 9.78, 14.5], [0.0, 8.88, 19.52], [7.72, 2.67, 20.15], [6.15, 0.01, 15.14], [6.15, 1.77, 12.6], [7.71, 0.89, 17.62], [6.13, 0.0, 11.96], [6.14, 0.01, 17.04], [6.16, 1.78, 14.5], [7.77, 0.9, 19.51], [6.17, 5.35, 20.15], [4.62, 2.65, 15.14], [4.62, 4.43, 12.6], [6.16, 3.56, 17.64], [4.62, 2.66, 11.96], [4.62, 2.65, 17.05], [4.62, 4.43, 14.5], [6.2, 3.6, 19.53], [4.6, 7.99, 20.15], [3.08, 5.32, 15.12], [3.08, 7.09, 12.59], [4.61, 6.21, 17.63], [3.08, 5.32, 11.96], [3.07, 5.32, 17.01], [3.08, 7.1, 14.48], [4.61, 6.21, 19.53], [3.08, 10.66, 20.14], [1.55, 8.01, 15.06], [1.43, 9.72, 12.33], [3.07, 8.89, 17.61], [1.51, 7.91, 11.94], [1.54, 8.0, 16.96], [1.57, 9.79, 14.34], [3.07, 8.88, 19.51], [9.22, 5.31, 20.15], [7.7, 2.66, 15.11], [7.7, 4.44, 12.59], [9.24, 3.55, 17.62], [7.69, 2.66, 11.96], [7.7, 2.66, 17.0], [7.69, 4.44, 14.48], [9.25, 3.55, 19.52], [7.66, 7.99, 20.15], [6.16, 5.32, 15.11], [6.17, 7.08, 12.59], [7.69, 6.21, 17.63], [6.16, 5.31, 11.96], [6.15, 5.33, 17.0], [6.16, 7.1, 14.48], [7.69, 6.22, 19.52], [6.12, 10.66, 20.14], [4.62, 7.99, 15.09], [4.78, 9.7, 12.56], [6.14, 8.88, 17.62], [4.64, 7.94, 11.97], [4.61, 7.99, 16.98], [4.63, 9.77, 14.45], [6.13, 8.88, 19.52], [12.3, 5.33, 20.15], [10.77, 2.67, 15.09], [10.76, 4.47, 12.59], [12.31, 3.55, 17.63], [10.74, 2.71, 11.97], [10.78, 2.66, 16.98], [10.77, 4.45, 14.49], [12.32, 3.55, 19.52], [10.69, 7.93, 20.13], [9.23, 5.33, 15.11], [9.23, 7.11, 12.59], [10.76, 6.21, 17.63], [9.23, 5.34, 11.96], [9.22, 5.33, 16.99], [9.23, 7.1, 14.48], [10.75, 6.18, 19.51], [9.13, 10.63, 20.13], [7.69, 7.99, 15.11], [7.77, 9.77, 12.61], [9.2, 8.87, 17.63], [7.7, 8.0, 11.96], [7.68, 7.98, 16.99], [7.71, 9.76, 14.49], [9.17, 8.85, 19.52], [13.8, 8.06, 20.17], [12.31, 5.34, 15.12], [12.31, 7.12, 12.6], [13.83, 6.23, 17.64], [12.31, 5.35, 11.97], [12.3, 5.33, 17.0], [12.31, 7.12, 14.5], [13.82, 6.26, 19.53], [12.88, 10.98, 21.13], [10.77, 8.0, 15.12], [10.8, 9.77, 12.6], [12.26, 8.9, 17.67], [10.77, 8.0, 11.96], [10.75, 7.99, 17.0], [10.78, 9.78, 14.51], [12.15, 8.93, 19.58], [15.5, 10.68, 20.17], [13.84, 8.01, 15.14], [13.84, 9.78, 12.61], [15.38, 8.89, 17.66], [13.84, 8.0, 11.97], [13.82, 8.01, 17.04], [13.85, 9.78, 14.51], [15.38, 8.9, 19.55]]}}, "notes_on_the_results": {"doubts": ["At 46.9 eV a site of C is filled only by an atom of Si that is 0.59 bonds from it, and could also be called empty, so the threshold for a vacancy may rest on our rule for an empty site.", "The damage at 46.9 eV lies in a narrow window, since the next stronger kick that was tried, 51.4 eV, left none."]}, "run_times": ["r²SCAN relaxation of the crystal's own cell in VASP (8 atoms): 116 s on 16 vCPUs (AMD EPYC).", "r²SCAN relaxation in VASP (192 atoms): 622 s on 32 vCPUs (AMD EPYC).", "a leg of a r²SCAN trajectory in VASP, 51 runs (192 atoms): 638 to 3,926 s each on 32 vCPUs (AMD EPYC, Intel Xeon).", "r²SCAN relaxation after a trajectory, in VASP, 4 runs (192 atoms): 450 to 780 s each on 32 vCPUs (AMD EPYC, Intel Xeon).", "single points in VASP (r²SCAN, PBEsol, RPBE), 3 runs (192 atoms): 96 to 808 s each on 32 vCPUs (AMD EPYC, Intel Xeon).", "single point in VASP (r²SCAN), 4 runs (192 atoms): 101 to 434 s each on 32 vCPUs (AMD EPYC).", "single points in VASP (r²SCAN, HSE06), 3 runs (192 atoms): 557 to 1,263 s each on 32 vCPUs (AMD EPYC, Intel Xeon).", "r²SCAN single point in VASP, with Bader's charges by critic2 (192 atoms): 201 s on 32 vCPUs (AMD EPYC)."]}